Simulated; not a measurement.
{"material": "amorphous AlBO₃ on InAs", "family": "amorphous insulators on silicon, germanium and other cubic channels", "design": {"channel": "InAs", "host": "B", "guest": "Al", "share": 0.5, "nitrogen": 0}, "what": "one periodic stack of amorphous AlBO₃ and InAs(001), with two interfaces", "formula": "Al38In48As40B38O126", "method": "A stack is periodic, with two abrupt interfaces on InAs(001), and has no native oxide, interlayer, hydrogen or fixed charge. Both of the channel's faces end in In. The insulator has just enough extra anions to take the electrons of the faces' cut bonds. The insulator was melted and quenched between the faces by the learned potential PET-MAD, with every mass set to 25 u, under restraints that keep the channel whole, its back bonds free of anions, the anions apart and the film unpolarised. Then r²SCAN relaxed it for up to about eight steps at one k-point, with the channel's inner planes held, and lined up the two sides by the potentials at their atoms. The insulator's edges are medians over 6 cells of the glass alone, which PET-MAD quenched and r²SCAN relaxed. They are from PBE0 with 1/ε∞ of exact exchange, in one snapshot of PET-MAD's zero-point and 300 K vibrations. The channel's edges are HSE06's at r²SCAN's lattice, with the valence edge raised as spin–orbit coupling raises r²SCAN's. The code is our DFT code, but for the channel's lattice and spin–orbit shift and the glass's ε∞, which are VASP's.", "check_against_measurements": {"summary": "This method failed its check, against internal photoemission from one group on 12 channels and photoemission from seven groups on silicon. Between channels, a change in the insulator's conduction edge over the channel's valence edge was 0.68 eV off (root mean square), where 0.5 was allowed and predicting no change gives 0.70. A change of insulator was 0.69 eV off for electrons, against 0.64, and 0.87 for holes, against 0.92. Without silica, both were about twice as far off as predicting no change. Against internal photoemission, the conduction edges of insulators other than silica lay 0.5 eV too low on silicon, on average, and 0.5 eV too high on germanium. Barriers for holes were 0.7 eV too high on average, and Al₂O₃'s and HfO₂'s on silicon 0.9 to 2.3 eV too high. Nine of the alloy channels weren't compared, SiGe among them. The channel's gap, which the barrier for electrons subtracts, is unchecked, as are the density, the permittivity and the bonds.", "properties": {}}, "caveats": ["The potential feels no long-range field, and it sets where the ions near the interface end up, and so the interface's dipole. Melting eight pairs again in r²SCAN moved their mean barriers by up to 0.7 eV, and the standard errors leave that out.", "A stack has a gap if r²SCAN gives it over 0.3 eV at its one k-point. The others are averaged in, and the mean is unsound if they are the majority.", "By our own rule, a cell is partly crystallised if its cations' strongest Bragg peak is over half a perfect crystal's. Glassy ones have 0.15 to 0.4 of it, and some lie between.", "The hybrid's gaps of these glasses can miss those of real films by about 2 eV either way. Silica's is 9.9 eV against a measured 8.9 (Afanas'ev and Stesmans, 2000)."], "against_photoemission": "This very pair wasn't compared. In the check's Al₂O₃ on InAs, the insulator's conduction edge over the channel's valence edge is 0.26 eV above one group's measured value, and the barrier for holes is 0.80 eV above what follows from that group's gap of the insulator. This design may miss by another amount.", "this_stack": {"electron_barrier_ev": 4.535, "hole_barrier_ev": 3.71, "r2scan_gap_at_one_k_point_ev": 1.353}, "mean_of_all_stacks": {"electron_barrier_ev": 4.861, "hole_barrier_ev": 3.383, "percent_with_a_gap": 100.0}, "partly_crystallised": false, "strongest_bragg_peak_of_the_cations": 0.136, "mean_atom_of_the_channel_faces": {"bonds_to_insulator_anions": 2.562, "bonds_to_insulator_cations": 0.5, "bonds_along_the_face": 0.0, "share_with_under_four_bonds": 0.062}, "largest_force_left_ev_angstrom": 0.106, "quench_ps": 14.1, "structure_from_learned_potential": {"lattice_angstrom": [[12.219, 0.0, 0.0], [0.0, 12.219, 0.0], [0.0, 0.0, 35.146]], "sites_fractional": [["In", 0.0349, 0.0144, 0.4386], ["In", 0.2537, 0.2382, 0.426], ["In", 0.0268, 0.5215, 0.4234], ["In", 0.2428, 0.7427, 0.4255], ["In", 0.4912, 0.9396, 0.4554], ["In", 0.7914, 0.282, 0.4242], ["In", 0.507, 0.5029, 0.4355], ["In", 0.7248, 0.7157, 0.4293], ["As", 0.1364, 0.3765, 0.3861], ["As", 0.3914, 0.1042, 0.3961], ["As", 0.1224, 0.8809, 0.3886], ["As", 0.3868, 0.6261, 0.3896], ["As", 0.6272, 0.3781, 0.3894], ["As", 0.8881, 0.1198, 0.391], ["As", 0.6154, 0.8717, 0.395], ["As", 0.8772, 0.6285, 0.3874], ["In", 0.0013, 0.2498, 0.3465], ["In", 0.2567, 0.0065, 0.348], ["In", 0.0001, 0.7554, 0.3455], ["In", 0.259, 0.5061, 0.3459], ["In", 0.4975, 0.2441, 0.3496], ["In", 0.7482, 0.0016, 0.3501], ["In", 0.5034, 0.7541, 0.3463], ["In", 0.7497, 0.4997, 0.3457], ["As", 0.125, 0.125, 0.3042], ["As", 0.375, 0.375, 0.3042], ["As", 0.125, 0.625, 0.3042], ["As", 0.375, 0.875, 0.3042], ["As", 0.625, 0.125, 0.3042], ["As", 0.875, 0.375, 0.3042], ["As", 0.625, 0.625, 0.3042], ["As", 0.875, 0.875, 0.3042], ["In", 0.0, 0.0, 0.2607], ["In", 0.25, 0.25, 0.2607], ["In", 0.0, 0.5, 0.2607], ["In", 0.25, 0.75, 0.2607], ["In", 0.5, 0.0, 0.2607], ["In", 0.75, 0.25, 0.2607], ["In", 0.5, 0.5, 0.2607], ["In", 0.75, 0.75, 0.2607], ["As", 0.125, 0.375, 0.2173], ["As", 0.375, 0.125, 0.2173], ["As", 0.125, 0.875, 0.2173], ["As", 0.375, 0.625, 0.2173], ["As", 0.625, 0.375, 0.2173], ["As", 0.875, 0.125, 0.2173], ["As", 0.625, 0.875, 0.2173], ["As", 0.875, 0.625, 0.2173], ["In", 0.0, 0.25, 0.1738], ["In", 0.25, 0.0, 0.1738], ["In", 0.0, 0.75, 0.1738], ["In", 0.25, 0.5, 0.1738], ["In", 0.5, 0.25, 0.1738], ["In", 0.75, 0.0, 0.1738], ["In", 0.5, 0.75, 0.1738], ["In", 0.75, 0.5, 0.1738], ["As", 0.125, 0.125, 0.1304], ["As", 0.375, 0.375, 0.1304], ["As", 0.125, 0.625, 0.1304], ["As", 0.375, 0.875, 0.1304], ["As", 0.625, 0.125, 0.1304], ["As", 0.875, 0.375, 0.1304], ["As", 0.625, 0.625, 0.1304], ["As", 0.875, 0.875, 0.1304], ["In", 0.9957, 0.0092, 0.0868], ["In", 0.2349, 0.2635, 0.0864], ["In", 0.0004, 0.5064, 0.0825], ["In", 0.244, 0.7508, 0.0846], ["In", 0.4943, 0.0058, 0.092], ["In", 0.7458, 0.258, 0.0895], ["In", 0.4966, 0.5021, 0.0875], ["In", 0.7619, 0.7385, 0.0883], ["As", 0.1193, 0.3817, 0.0358], ["As", 0.3715, 0.1264, 0.049], ["As", 0.123, 0.8938, 0.0405], ["As", 0.3674, 0.6182, 0.0432], ["As", 0.6447, 0.3994, 0.0465], ["As", 0.8688, 0.1405, 0.045], ["As", 0.6224, 0.8721, 0.0557], ["As", 0.8838, 0.6485, 0.0353], ["In", 0.966, 0.2704, 0.993], ["In", 0.2844, 0.9851, 0.001], ["In", 0.9676, 0.8262, 0.994], ["In", 0.2533, 0.5094, 0.9875], ["In", 0.5128, 0.2568, 0.0207], ["In", 0.7373, 0.9952, 0.0141], ["In", 0.5096, 0.7537, 0.0102], ["In", 0.7538, 0.5326, 0.9886], ["O", 0.7932, 0.067, 0.5964], ["B", 0.4015, 0.8877, 0.5349], ["O", 0.1131, 0.5566, 0.9505], ["O", 0.7865, 0.9551, 0.8237], ["Al", 0.9634, 0.1587, 0.7516], ["O", 0.9199, 0.5443, 0.8847], ["Al", 0.2249, 0.2295, 0.9373], ["O", 0.4838, 0.3811, 0.6616], ["O", 0.0844, 0.8544, 0.7962], ["O", 0.6383, 0.9009, 0.6066], ["B", 0.8348, 0.5554, 0.7106], ["O", 0.3349, 0.5991, 0.6886], ["B", 0.3192, 0.5742, 0.5849], ["O", 0.1848, 0.1494, 0.5247], ["B", 0.8851, 0.0414, 0.621], ["Al", 0.0999, 0.6917, 0.9346], ["O", 0.3125, 0.3819, 0.8538], ["O", 0.5995, 0.8601, 0.6706], ["O", 0.9672, 0.1358, 0.8768], ["O", 0.455, 0.8499, 0.5654], ["B", 0.636, 0.6079, 0.7093], ["O", 0.8625, 0.4673, 0.7313], ["B", 0.1502, 0.6801, 0.5725], ["Al", 0.6788, 0.379, 0.5732], ["Al", 0.6561, 0.0426, 0.615], ["Al", 0.4903, 0.4409, 0.7747], ["O", 0.4282, 0.1661, 0.6813], ["O", 0.4785, 0.3226, 0.7998], ["O", 0.8482, 0.777, 0.8729], ["Al", 0.11, 0.8047, 0.7093], ["O", 0.5719, 0.2116, 0.5132], ["O", 0.1655, 0.9721, 0.4907], ["O", 0.8991, 0.9593, 0.4707], ["O", 0.467, 0.5726, 0.4939], ["B", 0.6812, 0.8277, 0.5011], ["O", 0.2291, 0.375, 0.9448], ["Al", 0.3925, 0.3019, 0.7004], ["O", 0.5, 0.3872, 0.7254], ["Al", 0.0201, 0.5059, 0.6621], ["Al", 0.0746, 0.2061, 0.4964], ["B", 0.5407, 0.3798, 0.9517], ["O", 0.9068, 0.1371, 0.7071], ["O", 0.5904, 0.9022, 0.7574], ["Al", 0.546, 0.8405, 0.7148], ["O", 0.465, 0.9617, 0.5135], ["B", 0.9666, 0.4018, 0.4823], ["Al", 0.1389, 0.4548, 0.9165], ["Al", 0.984, 0.81, 0.8896], ["Al", 0.5742, 0.9442, 0.9313], ["O", 0.4302, 0.1635, 0.6154], ["Al", 0.8102, 0.6365, 0.8847], ["B", 0.8968, 0.1013, 0.6726], ["B", 0.2317, 0.6287, 0.6779], ["B", 0.3863, 0.111, 0.9315], ["O", 0.9753, 0.7663, 0.939], ["O", 0.1562, 0.5392, 0.6729], ["O", 0.3765, 0.849, 0.9885], ["O", 0.3398, 0.9777, 0.8616], ["O", 0.2912, 0.1065, 0.9565], ["B", 0.4873, 0.1427, 0.6461], ["B", 0.3457, 0.3691, 0.4862], ["Al", 0.1982, 0.6763, 0.8507], ["O", 0.1859, 0.4912, 0.7553], ["O", 0.8095, 0.601, 0.617], ["O", 0.1909, 0.771, 0.9582], ["O", 0.467, 0.0406, 0.9335], ["O", 0.2958, 0.8657, 0.5245], ["O", 0.0718, 0.0782, 0.7641], ["O", 0.6018, 0.0724, 0.4604], ["Al", 0.9161, 0.8844, 0.6586], ["O", 0.6125, 0.4896, 0.6025], ["O", 0.7202, 0.5977, 0.8463], ["O", 0.4022, 0.8145, 0.7178], ["O", 0.0037, 0.7394, 0.4797], ["O", 0.6511, 0.3967, 0.9455], ["O", 0.5037, 0.2819, 0.9647], ["O", 0.0174, 0.0845, 0.5146], ["B", 0.9164, 0.4361, 0.8917], ["O", 0.6062, 0.516, 0.6893], ["Al", 0.4893, 0.1854, 0.5695], ["O", 0.2819, 0.2728, 0.4899], ["Al", 0.7785, 0.3284, 0.9383], ["B", 0.7797, 0.1561, 0.568], ["O", 0.262, 0.3376, 0.6968], ["O", 0.9392, 0.1328, 0.638], ["O", 0.2183, 0.8891, 0.7339], ["O", 0.5231, 0.6189, 0.9128], ["O", 0.8986, 0.5881, 0.6781], ["O", 0.6555, 0.6462, 0.5451], ["O", 0.0176, 0.8901, 0.6899], ["O", 0.7341, 0.2453, 0.5815], ["O", 0.6956, 0.2455, 0.4729], ["B", 0.3288, 0.8668, 0.8733], ["O", 0.9476, 0.9429, 0.6123], ["O", 0.5813, 0.0702, 0.5722], ["O", 0.2837, 0.7893, 0.8513], ["O", 0.8308, 0.1954, 0.9477], ["O", 0.5331, 0.3209, 0.58], ["O", 0.6172, 0.7147, 0.6258], ["O", 0.8449, 0.7638, 0.6524], ["O", 0.0931, 0.716, 0.8841], ["Al", 0.6204, 0.6864, 0.9407], ["B", 0.8679, 0.5004, 0.6027], ["O", 0.5915, 0.1098, 0.6515], ["O", 0.4065, 0.5519, 0.7631], ["O", 0.3726, 0.1779, 0.5412], ["Al", 0.0816, 0.6302, 0.4938], ["O", 0.8108, 0.4452, 0.5781], ["O", 0.3125, 0.8786, 0.4572], ["O", 0.1782, 0.2279, 0.8872], ["B", 0.1254, 0.0338, 0.5263], ["O", 0.9566, 0.3044, 0.7528], ["O", 0.5742, 0.816, 0.9557], ["O", 0.0163, 0.9445, 0.8785], ["O", 0.1055, 0.17, 0.4493], ["O", 0.6882, 0.9062, 0.5272], ["O", 0.8306, 0.0055, 0.661], ["O", 0.7451, 0.6208, 0.7171], ["B", 0.5333, 0.4333, 0.6914], ["O", 0.675, 0.025, 0.9581], ["O", 0.6686, 0.3894, 0.522], ["B", 0.6165, 0.8217, 0.6347], ["Al", 0.8091, 0.0541, 0.9431], ["B", 0.2576, 0.9062, 0.4908], ["O", 0.7509, 0.639, 0.9294], ["O", 0.9054, 0.3843, 0.4497], ["O", 0.8537, 0.111, 0.7837], ["O", 0.923, 0.8917, 0.5386], ["O", 0.3986, 0.1935, 0.7428], ["O", 0.2951, 0.7176, 0.7564], ["Al", 0.3286, 0.7734, 0.9484], ["Al", 0.0396, 0.2327, 0.9005], ["Al", 0.1505, 0.9668, 0.7749], ["O", 0.6112, 0.6266, 0.9873], ["O", 0.5584, 0.6829, 0.7204], ["Al", 0.4081, 0.6546, 0.7266], ["B", 0.6172, 0.1582, 0.4808], ["B", 0.4376, 0.1191, 0.7171], ["O", 0.0759, 0.2122, 0.9495], ["O", 0.6455, 0.5897, 0.4576], ["B", 0.3925, 0.5384, 0.5206], ["O", 0.583, 0.7855, 0.4874], ["O", 0.3652, 0.4952, 0.6062], ["B", 0.3035, 0.8156, 0.737], ["O", 0.003, 0.5089, 0.4851], ["O", 0.1411, 0.6374, 0.537], ["O", 0.4859, 0.0235, 0.7243], ["O", 0.0263, 0.4096, 0.7005], ["O", 0.0611, 0.723, 0.7463], ["B", 0.5405, 0.0004, 0.76], ["Al", 0.4853, 0.4232, 0.6113], ["O", 0.8271, 0.3725, 0.8941], ["O", 0.3692, 0.2037, 0.9091], ["Al", 0.5723, 0.9315, 0.5566], ["O", 0.1252, 0.9801, 0.5595], ["B", 0.4516, 0.5682, 0.9356], ["O", 0.1911, 0.7301, 0.6785], ["O", 0.6119, 0.5085, 0.7942], ["O", 0.1363, 0.6664, 0.805], ["O", 0.2294, 0.6331, 0.5963], ["O", 0.9686, 0.4845, 0.6177], ["O", 0.8408, 0.002, 0.897], ["B", 0.949, 0.3882, 0.7295], ["Al", 0.6637, 0.621, 0.5929], ["Al", 0.7633, 0.9002, 0.8697], ["O", 0.8746, 0.964, 0.9772], ["Al", 0.9081, 0.8276, 0.4934], ["O", 0.3443, 0.4367, 0.5167], ["B", 0.6655, 0.5519, 0.8206], ["O", 0.2997, 0.5673, 0.8282], ["B", 0.9483, 0.0294, 0.8828], ["Al", 0.447, 0.189, 0.7915], ["O", 0.0203, 0.3814, 0.8986], ["B", 0.276, 0.4842, 0.8531], ["O", 0.1614, 0.6137, 0.4513], ["Al", 0.5932, 0.6421, 0.5018], ["O", 0.351, 0.151, 0.8296], ["O", 0.6384, 0.9036, 0.8894], ["B", 0.2868, 0.1965, 0.5211], ["O", 0.3907, 0.3809, 0.4516], ["B", 0.3185, 0.0338, 0.8293], ["B", 0.8483, 0.6585, 0.6484], ["O", 0.7737, 0.7808, 0.4842], ["B", 0.6482, 0.2971, 0.5055], ["O", 0.4607, 0.461, 0.9481], ["O", 0.8564, 0.3975, 0.974], ["B", 0.8195, 0.0327, 0.803], ["O", 0.005, 0.3231, 0.5054], ["O", 0.2736, 0.9995, 0.7974], ["O", 0.3675, 0.8453, 0.9088], ["O", 0.081, 0.759, 0.5861], ["Al", 0.2552, 0.589, 0.7796], ["Al", 0.176, 0.4359, 0.7116], ["O", 0.3701, 0.6021, 0.5505], ["O", 0.202, 0.5284, 0.8796], ["Al", 0.8885, 0.0213, 0.5171], ["B", 0.0895, 0.7505, 0.7823], ["Al", 0.0289, 0.8858, 0.5743], ["Al", 0.3089, 0.2449, 0.8655], ["O", 0.5343, 0.0744, 0.7882], ["O", 0.8072, 0.1276, 0.5323], ["O", 0.3601, 0.6247, 0.95]]}, "structure_after_r2scan": {"lattice_angstrom": [[12.219, 0.0, 0.0], [0.0, 12.219, 0.0], [0.0, 0.0, 35.146]], "sites_fractional": [["In", 0.0288, 0.0051, 0.4377], ["In", 0.256, 0.231, 0.4253], ["In", 0.0234, 0.5122, 0.4242], ["In", 0.2419, 0.7323, 0.4269], ["In", 0.4961, 0.9078, 0.4613], ["In", 0.7855, 0.2745, 0.4253], ["In", 0.5006, 0.4903, 0.4351], ["In", 0.7229, 0.7015, 0.4298], ["As", 0.1342, 0.3688, 0.3867], ["As", 0.3955, 0.099, 0.3958], ["As", 0.1267, 0.8749, 0.3895], ["As", 0.3851, 0.6189, 0.3897], ["As", 0.6253, 0.3713, 0.3892], ["As", 0.8842, 0.1139, 0.3918], ["As", 0.6138, 0.8616, 0.397], ["As", 0.8783, 0.6232, 0.3876], ["In", 0.9976, 0.2455, 0.347], ["In", 0.2572, 0.006, 0.3485], ["In", 0.0001, 0.7543, 0.3462], ["In", 0.2543, 0.5013, 0.3464], ["In", 0.4934, 0.2402, 0.3491], ["In", 0.7435, 0.9958, 0.351], ["In", 0.5007, 0.7505, 0.347], ["In", 0.7474, 0.4972, 0.3462], ["As", 0.125, 0.125, 0.3042], ["As", 0.375, 0.375, 0.3042], ["As", 0.125, 0.625, 0.3042], ["As", 0.375, 0.875, 0.3042], ["As", 0.625, 0.125, 0.3042], ["As", 0.875, 0.375, 0.3042], ["As", 0.625, 0.625, 0.3042], ["As", 0.875, 0.875, 0.3042], ["In", 0.0, 0.0, 0.2607], ["In", 0.25, 0.25, 0.2607], ["In", 0.0, 0.5, 0.2607], ["In", 0.25, 0.75, 0.2607], ["In", 0.5, 0.0, 0.2607], ["In", 0.75, 0.25, 0.2607], ["In", 0.5, 0.5, 0.2607], ["In", 0.75, 0.75, 0.2607], ["As", 0.125, 0.375, 0.2173], ["As", 0.375, 0.125, 0.2173], ["As", 0.125, 0.875, 0.2173], ["As", 0.375, 0.625, 0.2173], ["As", 0.625, 0.375, 0.2173], ["As", 0.875, 0.125, 0.2173], ["As", 0.625, 0.875, 0.2173], ["As", 0.875, 0.625, 0.2173], ["In", 0.0, 0.25, 0.1738], ["In", 0.25, 0.0, 0.1738], ["In", 0.0, 0.75, 0.1738], ["In", 0.25, 0.5, 0.1738], ["In", 0.5, 0.25, 0.1738], ["In", 0.75, 0.0, 0.1738], ["In", 0.5, 0.75, 0.1738], ["In", 0.75, 0.5, 0.1738], ["As", 0.125, 0.125, 0.1304], ["As", 0.375, 0.375, 0.1304], ["As", 0.125, 0.625, 0.1304], ["As", 0.375, 0.875, 0.1304], ["As", 0.625, 0.125, 0.1304], ["As", 0.875, 0.375, 0.1304], ["As", 0.625, 0.625, 0.1304], ["As", 0.875, 0.875, 0.1304], ["In", 0.9961, 0.0083, 0.0868], ["In", 0.2354, 0.2616, 0.0859], ["In", 0.0005, 0.5042, 0.0821], ["In", 0.2454, 0.7484, 0.084], ["In", 0.498, 0.0021, 0.0918], ["In", 0.7456, 0.2577, 0.0891], ["In", 0.497, 0.5012, 0.087], ["In", 0.7633, 0.7365, 0.0876], ["As", 0.112, 0.3714, 0.0347], ["As", 0.373, 0.1224, 0.0492], ["As", 0.1256, 0.8947, 0.0415], ["As", 0.3605, 0.6077, 0.0424], ["As", 0.6454, 0.3986, 0.0454], ["As", 0.8652, 0.1345, 0.0449], ["As", 0.6191, 0.8641, 0.0544], ["As", 0.8882, 0.6459, 0.0347], ["In", 0.9532, 0.2592, 0.9903], ["In", 0.2897, 0.9806, 0.0014], ["In", 0.9832, 0.8203, 0.9919], ["In", 0.2418, 0.4936, 0.9863], ["In", 0.5136, 0.2533, 0.0211], ["In", 0.7419, 0.9827, 0.014], ["In", 0.5031, 0.7427, 0.0102], ["In", 0.7552, 0.5298, 0.989], ["O", 0.7963, 0.0453, 0.5965], ["B", 0.4026, 0.8637, 0.5409], ["O", 0.0959, 0.5299, 0.9488], ["O", 0.7782, 0.9349, 0.8239], ["Al", 0.9573, 0.1334, 0.7517], ["O", 0.913, 0.5271, 0.8843], ["Al", 0.2151, 0.2126, 0.9372], ["O", 0.48, 0.3524, 0.6621], ["O", 0.0766, 0.8276, 0.7955], ["O", 0.6437, 0.8754, 0.6095], ["B", 0.831, 0.5295, 0.7106], ["O", 0.3296, 0.5741, 0.6884], ["B", 0.3213, 0.552, 0.5862], ["O", 0.1858, 0.1318, 0.5263], ["B", 0.8863, 0.017, 0.6214], ["Al", 0.0808, 0.6657, 0.9353], ["O", 0.3057, 0.359, 0.8528], ["O", 0.5993, 0.8324, 0.6729], ["O", 0.962, 0.1146, 0.8755], ["O", 0.4563, 0.8258, 0.5713], ["B", 0.6309, 0.5798, 0.7097], ["O", 0.8585, 0.4413, 0.7314], ["B", 0.1539, 0.6601, 0.5729], ["Al", 0.6764, 0.3549, 0.5732], ["Al", 0.6624, 0.0174, 0.6176], ["Al", 0.4844, 0.4117, 0.7752], ["O", 0.4277, 0.1372, 0.6822], ["O", 0.4725, 0.2935, 0.8003], ["O", 0.8415, 0.7572, 0.8717], ["Al", 0.1028, 0.7761, 0.7095], ["O", 0.5743, 0.1834, 0.516], ["O", 0.1732, 0.9525, 0.4935], ["O", 0.8982, 0.9378, 0.4704], ["O", 0.4662, 0.5538, 0.4945], ["B", 0.6839, 0.8034, 0.504], ["O", 0.2219, 0.3566, 0.9432], ["Al", 0.3891, 0.2719, 0.7014], ["O", 0.4964, 0.3568, 0.7261], ["Al", 0.0162, 0.4771, 0.6621], ["Al", 0.0793, 0.1879, 0.4963], ["B", 0.523, 0.364, 0.9497], ["O", 0.8981, 0.1132, 0.7076], ["O", 0.5831, 0.8717, 0.7594], ["Al", 0.5404, 0.8121, 0.7161], ["O", 0.468, 0.9353, 0.5191], ["B", 0.9678, 0.3844, 0.4822], ["Al", 0.1298, 0.4327, 0.9148], ["Al", 0.9776, 0.7897, 0.8885], ["Al", 0.5738, 0.9311, 0.9324], ["O", 0.4317, 0.1363, 0.6164], ["Al", 0.8017, 0.6176, 0.8839], ["B", 0.8934, 0.0767, 0.6731], ["B", 0.2258, 0.6004, 0.6779], ["B", 0.3832, 0.0948, 0.9306], ["O", 0.9629, 0.751, 0.9378], ["O", 0.1526, 0.5089, 0.6728], ["O", 0.3602, 0.8314, 0.9901], ["O", 0.3167, 0.9579, 0.8629], ["O", 0.2873, 0.0952, 0.9555], ["B", 0.4886, 0.1161, 0.6471], ["B", 0.3448, 0.3514, 0.4875], ["Al", 0.1924, 0.6524, 0.8514], ["O", 0.1786, 0.4645, 0.7554], ["O", 0.8062, 0.5752, 0.6173], ["O", 0.1631, 0.7337, 0.9673], ["O", 0.4608, 0.0201, 0.9349], ["O", 0.2971, 0.844, 0.5298], ["O", 0.0657, 0.0522, 0.7634], ["O", 0.6032, 0.0432, 0.4638], ["Al", 0.9112, 0.8588, 0.6589], ["O", 0.6106, 0.4642, 0.6033], ["O", 0.7123, 0.5768, 0.8454], ["O", 0.3968, 0.7864, 0.7183], ["O", 0.0046, 0.7174, 0.4798], ["O", 0.6312, 0.3714, 0.9403], ["O", 0.4808, 0.2716, 0.9659], ["O", 0.0204, 0.064, 0.5121], ["B", 0.9081, 0.4179, 0.8901], ["O", 0.6011, 0.4872, 0.6902], ["Al", 0.492, 0.1583, 0.5705], ["O", 0.2861, 0.2531, 0.4917], ["Al", 0.7638, 0.3154, 0.9361], ["B", 0.7809, 0.1338, 0.568], ["O", 0.2588, 0.309, 0.6981], ["O", 0.9411, 0.1065, 0.6393], ["O", 0.2119, 0.8592, 0.7339], ["O", 0.5074, 0.6113, 0.9137], ["O", 0.8957, 0.5617, 0.6784], ["O", 0.6541, 0.6211, 0.5459], ["O", 0.0097, 0.8632, 0.6914], ["O", 0.7355, 0.2232, 0.5812], ["O", 0.6841, 0.2257, 0.4719], ["B", 0.2992, 0.8486, 0.8753], ["O", 0.9474, 0.9175, 0.6132], ["O", 0.5855, 0.0447, 0.5751], ["O", 0.2789, 0.765, 0.8514], ["O", 0.823, 0.1836, 0.9461], ["O", 0.5329, 0.2946, 0.5809], ["O", 0.6164, 0.6886, 0.6273], ["O", 0.842, 0.7374, 0.6526], ["O", 0.088, 0.6956, 0.8851], ["Al", 0.6103, 0.6724, 0.9407], ["B", 0.8641, 0.4753, 0.6024], ["O", 0.5939, 0.0861, 0.653], ["O", 0.4, 0.5212, 0.7626], ["O", 0.3746, 0.152, 0.5424], ["Al", 0.0865, 0.6114, 0.4941], ["O", 0.8079, 0.4228, 0.5768], ["O", 0.3191, 0.8547, 0.4625], ["O", 0.1732, 0.206, 0.887], ["B", 0.1274, 0.0143, 0.5269], ["O", 0.9522, 0.2791, 0.7535], ["O", 0.5656, 0.8029, 0.9559], ["O", 0.0112, 0.9233, 0.8766], ["O", 0.1121, 0.1552, 0.449], ["O", 0.6899, 0.8785, 0.531], ["O", 0.8262, 0.9813, 0.6605], ["O", 0.7405, 0.5934, 0.7166], ["B", 0.5293, 0.4038, 0.6921], ["O", 0.6753, 0.0093, 0.9582], ["O", 0.661, 0.367, 0.522], ["B", 0.6177, 0.7952, 0.637], ["Al", 0.8081, 0.0409, 0.9424], ["B", 0.2623, 0.8848, 0.4956], ["O", 0.7395, 0.6231, 0.928], ["O", 0.901, 0.3754, 0.4505], ["O", 0.8464, 0.0889, 0.7833], ["O", 0.9264, 0.8718, 0.5384], ["O", 0.3938, 0.1639, 0.7433], ["O", 0.2899, 0.6886, 0.7565], ["Al", 0.2981, 0.7554, 0.9531], ["Al", 0.033, 0.213, 0.8988], ["Al", 0.143, 0.9399, 0.7742], ["O", 0.6058, 0.6137, 0.9873], ["O", 0.553, 0.654, 0.721], ["Al", 0.4028, 0.6257, 0.7271], ["B", 0.6161, 0.1324, 0.4827], ["B", 0.4346, 0.0897, 0.7179], ["O", 0.0664, 0.1971, 0.9483], ["O", 0.6439, 0.5728, 0.457], ["B", 0.3947, 0.5189, 0.5221], ["O", 0.585, 0.7634, 0.4892], ["O", 0.3655, 0.471, 0.607], ["B", 0.2978, 0.787, 0.7373], ["O", 0.0113, 0.4886, 0.4858], ["O", 0.1484, 0.621, 0.5369], ["O", 0.4817, 0.9935, 0.7253], ["O", 0.0215, 0.3812, 0.7006], ["O", 0.0547, 0.6936, 0.7465], ["B", 0.5338, 0.9704, 0.7616], ["Al", 0.4839, 0.3963, 0.6121], ["O", 0.8172, 0.3569, 0.8922], ["O", 0.372, 0.1821, 0.9062], ["Al", 0.5745, 0.9056, 0.5605], ["O", 0.1208, 0.9652, 0.561], ["B", 0.4357, 0.5569, 0.9352], ["O", 0.1807, 0.7, 0.6783], ["O", 0.6047, 0.4812, 0.7945], ["O", 0.1298, 0.6404, 0.8057], ["O", 0.2303, 0.61, 0.5972], ["O", 0.9642, 0.4575, 0.6177], ["O", 0.8372, 0.9817, 0.8969], ["B", 0.9445, 0.3623, 0.7298], ["Al", 0.6608, 0.5959, 0.5938], ["Al", 0.7572, 0.8806, 0.8702], ["O", 0.8795, 0.956, 0.9764], ["Al", 0.91, 0.8065, 0.4935], ["O", 0.3472, 0.4169, 0.5185], ["B", 0.6576, 0.5275, 0.8206], ["O", 0.2965, 0.5447, 0.8279], ["B", 0.9438, 0.0082, 0.8819], ["Al", 0.4399, 0.1602, 0.7922], ["O", 0.0116, 0.3608, 0.8957], ["B", 0.2706, 0.4616, 0.8525], ["O", 0.1645, 0.5988, 0.4511], ["Al", 0.5945, 0.6185, 0.5022], ["O", 0.3397, 0.1256, 0.8287], ["O", 0.6327, 0.8872, 0.89], ["B", 0.2892, 0.1761, 0.5227], ["O", 0.3813, 0.3683, 0.4518], ["B", 0.3044, 0.0102, 0.8293], ["B", 0.8449, 0.632, 0.6487], ["O", 0.7751, 0.759, 0.4856], ["B", 0.6425, 0.2735, 0.5061], ["O", 0.4459, 0.4496, 0.9471], ["O", 0.8415, 0.387, 0.9715], ["B", 0.8121, 0.0116, 0.8031], ["O", 0.0029, 0.3011, 0.504], ["O", 0.2656, 0.9728, 0.7967], ["O", 0.3059, 0.8354, 0.9135], ["O", 0.084, 0.7386, 0.5864], ["Al", 0.2488, 0.5617, 0.7799], ["Al", 0.1716, 0.4072, 0.712], ["O", 0.3741, 0.5822, 0.5522], ["O", 0.1952, 0.5069, 0.8784], ["Al", 0.892, 0.0008, 0.5168], ["B", 0.0825, 0.7227, 0.7825], ["Al", 0.0304, 0.8649, 0.5749], ["Al", 0.3033, 0.2221, 0.8649], ["O", 0.5267, 0.0453, 0.7895], ["O", 0.8089, 0.105, 0.5322], ["O", 0.3406, 0.6098, 0.9491]]}, "definitions": "The barrier for holes is the channel's valence edge less the insulator's, and that for electrons is the insulator's conduction edge less the channel's. By our own rule, the glass's valence edge passes over one filled level for every 20 anions, which in oxides usually puts it 0.2 to 0.7 eV under the highest, and with nitrogen can put it further. Its conduction edge passes over up to as many empty levels that are spread over fewer than ten atoms.", "run_times": ["r²SCAN and HSE06 on the channel's crystal in our DFT code (8 atoms): 52 s on 16 vCPUs (AMD EPYC).", "melt, quench and vibrations of the glass with PET-MAD, 6 runs (130 atoms): 977 to 2,703 s each on 4 vCPUs (AMD EPYC, Intel Xeon).", "r²SCAN relaxation of the glass in our DFT code, 6 runs (130 atoms): 220 to 573 s each on 16 vCPUs (AMD EPYC, Intel Xeon).", "levels of the glass in our DFT code, once with HSE06 and twice with dielectric-dependent PBE0, 6 runs (130 atoms): 246 to 554 s each on 16 vCPUs (AMD EPYC, Intel Xeon).", "melt and quench of the insulator on the channel with PET-MAD, 10 runs (290 atoms): 828 to 1,614 s each on 16 vCPUs (AMD EPYC, Intel Xeon).", "r²SCAN relaxation of the stack in our DFT code, 10 runs (290 atoms): 211 to 567 s each on 16 vCPUs (AMD EPYC, Intel Xeon)."]}